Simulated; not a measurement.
{"formula": "Sr2CuO2Cl2", "space_group": "I4/mmm", "property": "orbital make-up of the electronic states", "method": {"name": "r²SCAN+U (U = 3 eV on Cu), with Löwdin's projections of the states", "program": "our DFT code", "known_error": "In our tests on eleven compounds of Cr to Ni, VASP's U, which acts on other orbitals than our DFT code's, gave the d states 1 to 9 points more of the valence edge, in one made the lowest empty state another band's, and moved the d states' centre up by up to 0.4 eV and the anion's p down by up to 0.6 in the five where those were compared, while another choice of orbitals often changes a share by 10 to 60% of itself."}, "notes": ["Our DFT code projects the states on free atoms' orbitals, made orthogonal by Löwdin's method, and our own script averages over energy, so counts and shares are approximate.", "A shell's centre is the mean energy of the middle 80% of its filled states, over all its element's atoms, and its marks are the means around their 10% and 90% points. Its count includes its share of the bonds, so a formally empty shell has one too.", "What a shell has below the lowest energy that is counted, as in the 2s bands of N, O and F, is left out, so its count can be short.", "Energies are from the valence-band top, and states are counted down to −12 eV. A shell may have gaps between its marks, so its centre is a mean and needn't be a level. Weight in a distant band can pull a mark far out, and the centre too.", "The U lowers the filled states of the shell that it acts on and raises the empty ones, so these figures depend on its size.", "The shares of the highest filled and the lowest empty state are means over any states that are degenerate with them. Those within 0.3 eV can differ, since a flatter band nearby can outweigh that state.", "The rest of the states lies in shells that aren't named, such as most elements' outer s, or in no orbital, as between the atoms. Most metals' empty p shells aren't projected on, so their neighbours' counts and shares take in part of that weight.", "The empty d shell of Sr is projected on for the shares, and not for the counts.", "The d shell of Sr is wide enough to take in part of the neighbours' states, so its weight in the filled states can be too high.", "The remaining notes are on the crystal's structure and ground state.", "In our tests on ten oxides and oxychlorides of divalent Cu, the gap in r²SCAN with a U missed measured ones by 0.4 eV on average, and was from 1.0 too narrow to 0.4 too wide.", "r²SCAN+U can choose the wrong magnetic order, or give one to a crystal that really has none."], "caution": "The crystal's structure or ground state is in some doubt; see the notes after the results.", "structure": {"cell": {"a": 3.97, "c": 15.723}, "sites": [["Sr", "4e", 0, 0, 0.3933], ["Cu", "2a", 0, 0, 0], ["O", "4c", 0, 0.5, 0], ["Cl", "4e", 0, 0, 0.1821]], "relaxed_in": "r²SCAN+U (U = 3 eV on Cu)", "starting_structure": "a measured one from the Crystallography Open Database"}, "values": {"filled_shells": {"Cu 3d": {"electrons_per_atom": 9.3, "centre_eV": -3.62, "lower_mark_eV": -5.1, "upper_mark_eV": -1.4}, "O 2p": {"electrons_per_atom": 5.3, "centre_eV": -2.19, "lower_mark_eV": -4.9, "upper_mark_eV": -0.8}, "Cl 3p": {"electrons_per_atom": 5.7, "centre_eV": -3.2, "lower_mark_eV": -4.3, "upper_mark_eV": -2.0}}, "shares_within_0.3_eV_of_the_valence_band_top_percent": {"O 2p": 75, "Cu 3d": 19, "Cl 3p": 1, "Sr 4d": 1, "the rest": 4}, "shares_within_0.3_eV_of_the_conduction_band_bottom_percent": {"Cu 3d": 66, "O 2p": 18, "Cl 3p": 2, "Sr 4d": 1, "the rest": 13}, "shares_of_the_highest_filled_state_percent": {"O 2p": 79, "Cu 3d": 17, "Cl 3p": 1, "the rest": 3}, "shares_of_the_lowest_empty_state_percent": {"Cu 3d": 68, "O 2p": 13, "Cl 3p": 2, "Sr 4d": 1, "the rest": 15}}, "ground_state": {"method": "r²SCAN+U", "program": "our DFT code", "energy_above_hull_meV_per_atom": 0, "magnetic_order": "antiferromagnetic"}, "notes_on_the_results": {"notes": ["The remaining notes are on the crystal's structure and ground state.", "The electrons with a U may settle in several states, and this is the lowest that a search found in this cell."]}, "run_times": {"this_property": ["Our DFT code, r²SCAN+U single point with density of states, 2 runs (14 atoms, 5×5×5 k-mesh, 1,210-point k-mesh for the density of states, spin-polarised): 55 to 93 s each on 16 vCPUs (Intel Xeon).", "Of these, the runs added for the analysis of the shells (methods run: r²SCAN+U) used 25 vCPU-minutes.", "Of these, the runs added for the analysis of the band edges (methods run: r²SCAN+U) used 15 vCPU-minutes.", "A calculation may also rest on runs that weren't added for it."]}}